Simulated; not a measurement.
{"formula": "TiVH4", "space_group": "P4/mmm", "property": "Bader charges", "method": {"name": "r²SCAN, with Bader's analysis of the density", "program": "our DFT code", "known_error": "In our tests on over 100 crystals, our DFT code's and VASP's mean charges of an element differed by 0.01 e in the median, and by about 0.3 e at most, in perchlorates, where our DFT code's match a calculation with all the electrons."}, "notes": ["A Bader charge is not an oxidation state: in a salt it's usually smaller, and in an alloy it also counts how the atoms share the space.", "Our own script averages the atoms' charges, and gives any maximum of the density on a bond between two like atoms of a non-metal or metalloid to those atoms.", "Electrons between the atoms, as in an electride, count as an atom's unless the density has a maximum there.", "The remaining notes are on the crystal's structure and ground state.", "r²SCAN can give a metal moments that are too large, or that the real one lacks, and can choose the wrong order."], "structure": {"cell": {"a": 3.082, "c": 4.333}, "sites": [["Ti", "1a", 0, 0, 0], ["V", "1d", 0.5, 0.5, 0.5], ["H", "4i", 0, 0.5, 0.2594]], "relaxed_in": "r²SCAN", "starting_structure": "a calculated one from the Alexandria database"}, "values": {"mean_charges_e": {"Ti": 1.52, "V": 1.24, "H": -0.69}, "mean_basin_volumes_Å3": {"Ti": 9.6, "V": 9.9, "H": 5.4}}, "ground_state": {"method": "r²SCAN", "program": "our DFT code", "energy_above_hull_meV_per_atom": 2, "magnetic_order": "ferromagnetic"}, "run_times": {"this_property": ["Our DFT code, r²SCAN single point with Bader charges (6 atoms, 2,048 k-points, spin-polarised): 32 s on 4 vCPUs (Intel Xeon)."]}}